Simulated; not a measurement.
{"formula": "AlP", "space_group": "F-43m", "property": "the elastic constants, and the bulk, shear and Young's moduli, in a hybrid", "method": {"name": "small strains in a hybrid, starting from the crystal as relaxed in HSEsol", "program": "dft", "run_in": "HSEsol", "as_run": ["The DFT code strained the relaxed crystal in HSEsol. Its stresses are corrected for a coarse k-mesh by runs of r²SCAN."], "in_general": "The crystal is strained slightly along each independent direction, in the hybrid that relaxed it and its own magnetic order. Each cell's atoms are relaxed on a coarse k-mesh, and r²SCAN's change of stress on a fine one corrects for that, except in a magnetic or correlated insulator, or where a strain nearly closes r²SCAN's gap. The moduli are Hill's means at 0 K. The DFT code relaxes the crystal and each strained cell's atoms, and gives the stresses. Our own scripts combine them and fit the constants."}, "notes": ["The DFT code strained the relaxed crystal in HSEsol. Its stresses are corrected for a coarse k-mesh by runs of r²SCAN."], "values": {"bulk_modulus_in_GPa": 93, "shear_modulus_in_GPa": 50, "Young's_modulus_in_GPa": 128}, "structure": {"cell": {"a": 5.454}, "sites": [["Al", "4a", 0, 0, 0], ["P", "4c", 0.25, 0.25, 0.25]], "relaxed_in": "HSEsol", "starting_structure": "a measured one from the Crystallography Open Database"}, "notes_on_the_results": {"notes": ["Elastic constants in GPa (atoms relaxed under strains of about 1%): C₁₁ = 139, C₁₂ = 70.2, C₄₄ = 65.3.", "A polycrystal, by Hill's mean: bulk modulus 93.1 GPa, shear modulus 50.4 GPa, Young's modulus 128 GPa, Poisson's ratio 0.27.", "Held at the hybrid's lattice and not its own, and with its atoms relaxed, r²SCAN gives a bulk modulus of 95.6 GPa and a shear modulus of 51.7 GPa."]}, "run_times": {"this_calculation": ["r²SCAN relaxation in a fixed cell for the elastic constants, 3 runs (2 atoms, 432 k-points): from 3 s (1 step) to 9 s (3 steps) on 4 vCPUs (AMD EPYC), summing to 21 s.", "HSEsol relaxation in a fixed cell for the elastic constants, 2 runs (2 atoms, 5×5×5 k-mesh, 1 step): 6 s each on 16 vCPUs (AMD EPYC).", "r²SCAN single point for the elastic constants, 4 runs (2 atoms): from 2 s (5×5×5 k-mesh) to 2 s (432 k-points) on 4 vCPUs (AMD EPYC), summing to 8 s.", "Together these used 5.1 vCPU-minutes."]}}